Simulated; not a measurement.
{"formula": "GeVSe4", "space_group": "P2/m", "property": "relaxed structure and formation energy", "method": {"name": "r²SCAN+rVV10", "program": "dft", "known_error": "On layered crystals in our tests, it missed measured formation enthalpies by 0.08 eV per atom and volumes by 1.9% on average. Its competing phases and elements may have used any of our builds. Put on one zero, their energies agreed within 0.13 meV per atom in nine of ten, but about one magnetic run in fifty ended in another state."}, "notes": ["A learned potential took the relaxation's first steps, and DFT finished it. No distortion of lower symmetry was looked for, except any that an order of spins or orbitals brings, so the crystal may be unstable against one.", "The hull is built from a list of measured and predicted phases of these elements, in the same method. Most of those were relaxed by a learned potential and then loosely by DFT, which in a few left the potential's cell as it was.", "In our tests the cohesive energies of 22 transition metals missed by 0.4 eV per atom on average, and a compound carries its elements' errors in proportion.", "The states at the Fermi level are averaged over about 0.1 eV.", "A label such as Se1 counts that element's sites, in the structure's order.", "The formation energy is relative to diamond Ge, bcc V and trigonal Se.", "Our list of phases has no other structure of this formula, so none was compared.", "Without a U, r²SCAN+rVV10 can turn an insulating sulfide or selenide with moments into a metal, as r²SCAN did GaV₄S₈ in our tests, though most such metals had no gap in HSE06 either.", "r²SCAN+rVV10 can give a metal moments that are too large, or that the real one lacks, and can choose the wrong order."], "structure": {"cell": {"a": 6.382, "b": 3.404, "c": 6.493, "beta": 109.28}, "sites": [["Ge", "1a", 0, 0, 0], ["V", "1e", 0.5, 0.5, 0], ["Se", "2m", 0.2511, 0, 0.7576], ["Se", "2n", 0.2631, 0.5, 0.2434]], "relaxed_in": "r²SCAN+rVV10", "before_relaxation": {"source": "a calculated one from the Alexandria database", "space_group": "P2/m", "cell": {"a": 6.471, "b": 3.398, "c": 7.104, "beta": 109.33}, "sites": [["Ge", "1a", 0, 0, 0], ["V", "1e", 0.5, 0.5, 0], ["Se", "2m", 0.2541, 0, 0.7764], ["Se", "2n", 0.2755, 0.5, 0.2242]]}}, "values": {"formation_energy_eV_per_atom": -0.483, "energy_above_hull_meV_per_atom": 96, "cohesive_energy_eV_per_atom": 3.78, "band_gap_eV": 0.0, "states_at_fermi_level_per_eV_per_atom": 0.52, "unenhanced_sommerfeld_coefficient_mJ_per_K2_per_mol_of_atoms": 1.23, "density_g_per_cm3": 5.48, "volume_Å3_per_atom": 22.19, "magnetic_order": "antiferromagnetic", "kind_of_order_is_decided_in_this_method": true, "net_moment_μB_per_formula_unit": 0.0, "dimensions_of_bonding": 2, "is_polar": false, "nearest_neighbours_Å": {"V–Se": 2.5, "Ge–Se": 2.54}, "neighbours": {"Ge": "6 Se (4 at 2.54 and 2 at 2.59 Å) [GeSe₆ octahedron, angles 84 to 96°]", "V": "6 Se (4 at 2.50 and 2 at 2.52 Å) [VSe₆ octahedron, angles 86 to 94°]", "Se1": "2 V at 2.50 Å and 1 Ge at 2.59 Å", "Se2": "1 V at 2.52 Å and 2 Ge at 2.54 Å"}, "shortest_distances_of_other_pairs_Å": {"Ge–Ge": 3.4, "V–V": 3.4, "Ge–V": 3.62}, "lowest_mixture_of_other_formulas": [{"formula": "GeSe2", "space_group": "I-42d", "share_of_atoms": 0.5, "formation_energy_eV_per_atom": -0.301, "structure_is_from": "the Materials Project"}, {"formula": "V5Se8", "space_group": "C2/m", "share_of_atoms": 0.374, "formation_energy_eV_per_atom": -0.987, "structure_is_from": "the Materials Project"}, {"formula": "V2Se9", "space_group": "C2/c", "share_of_atoms": 0.126, "formation_energy_eV_per_atom": -0.471, "structure_is_from": "the Materials Project"}], "energy_above_that_mixture_meV_per_atom": 96}, "notes_on_the_results": {"notes": ["Through its 6 Se, Ge shares edges with 2 Ge and 4 V. Through its 6 Se, V shares edges with 4 Ge and 2 V.", "The strongest bonds, judged by their lengths, form layers, and the shortest contact between those is Se–Se at 3.69 Å."]}, "run_times": {"relaxation_and_ground_state": ["The learned potential PET-OMat, first guess at the structure, which DFT may not use (6 atoms): 8 s on 4 vCPUs (AMD EPYC).", "r²SCAN+rVV10 single point, 7 runs (6 atoms): from 10 s (60 k-points, spin-polarised) to 22 s (240 k-points, spin-polarised, light settings) on 4 vCPUs (AMD EPYC), summing to 2.0 min.", "r²SCAN+rVV10 single point, 20 runs (spin-polarised, light settings): from 6 s (12 atoms, 5×5×5 k-mesh) to 21 s (24 atoms, 72 k-points) on 16 vCPUs (AMD EPYC), summing to 3.4 min.", "r²SCAN+rVV10 relaxation, 6 runs (spin-polarised): from 22 s (6 atoms, 300 k-points, 7 steps) to 42 s (12 atoms, 360 k-points, 4 steps) on 16 vCPUs (AMD EPYC), summing to 3.0 min.", "r²SCAN+rVV10 single point with band energies (12 atoms, 360 k-points, bands at 232 k-points, spin-polarised): 52 s on 16 vCPUs (AMD EPYC).", "Together these used 2.1 vCPU-hours."]}}